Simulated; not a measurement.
{"formula": "NaOsTeO6", "space_group": "P312", "property": "band gap", "method": {"name": "HSE06, without phonons or spin–orbit coupling", "program": "dft", "known_error": "In our one test on a magnet of a 4d or 5d metal HSE06's gap was about 2 eV wider than the measured one, and in 44 magnetic insulators of 3d metals it missed by 0.7 eV on average."}, "notes": ["Whether the gap is direct is judged in the zone of the magnetic cell, which is twice as large as the crystal's primitive cell and folds its bands.", "Spin–orbit coupling, which is left out, may change this gap.", "The remaining notes are on the crystal's structure and ground state.", "The magnetic orders were compared without spin–orbit coupling, which is strong on Os, and can change which is lowest.", "r²SCAN can choose the wrong magnetic order, or give one to a crystal that really has none."], "caution": "The crystal's structure or ground state is in some doubt; see the notes after the results.", "values": {"band_gap_eV": 2.18, "gap_type": "indirect", "least_direct_gap_eV": 2.25, "band_gap_with_spin_orbit_eV": null}, "structure": {"cell": {"a": 5.203, "c": 5.057}, "sites": [["Na", "1a", 0, 0, 0], ["Os", "1d", "1/3", "2/3", 0.5], ["Te", "1f", "2/3", "1/3", 0.5], ["O", "6l", -0.0015, 0.3695, 0.7091]], "relaxed_in": "r²SCAN", "starting_structure": "a calculated one from the Alexandria database"}, "ground_state": {"method": "r²SCAN", "program": "dft", "energy_above_hull_meV_per_atom": 0, "band_gap_eV": 0.94, "band_gap_with_spin_orbit_eV": 0.87, "magnetic_order": "antiferromagnetic"}, "notes_on_the_results": {"notes": ["HSE06 with spin–orbit coupling isn't set up here for magnets. The change that the coupling makes in r²SCAN would leave a gap of 2.11 eV, but what it does to this partly filled shell there needn't hold in HSE06.", "The remaining notes are on the crystal's structure and ground state.", "A non-collinear magnetic order, of which none was calculated, is likely to be lower."]}, "run_times": {"this_property": ["HSE06 single point with band energies (18 atoms, 36 k-points, bands at 7 k-points, spin-polarised): 77 s on 16 vCPUs (Intel Xeon)."]}}